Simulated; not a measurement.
{"formula": "Tb4Sb3", "space_group": "I-43d", "property": "dilute substitutional solute", "of": {"solute": "Al"}, "method": {"name": "r²SCAN+rVV10 supercell, relaxed in a fixed cell and corrected for its strain", "program": "our DFT code", "known_error": "In pure non-magnetic metals, plain r²SCAN missed 22 measured heats of solution by 0.13 eV on average and up to 0.5, 32 changes of volume by 0.6 Å³ and up to 3.8, with transition metals' the worst, and 18 bindings with a vacancy by 0.07 eV and up to 0.2, and all three heats at saturation were 0.3 to 0.7 eV too high; no compound was checked."}, "notes": ["One atom of Al took the place of one of Sb or Tb in a supercell of 56 atoms that repeats every 13.0 Å, and the atoms were relaxed in the fixed cell. Each of two unlike sites was calculated.", "No site between the atoms was calculated. Each cell was relaxed again after the Al had been pushed 0.3 Å off its place, so that no symmetry could hold it. That gained no more than 0.02 eV. A lower form may still have been missed. Zero-point motion and the entropy of vibrations are left out. The 4f electrons of Tb are held in the core, so their moments are left out, and their number can't change.", "The values leave out spin–orbit coupling.", "The remaining notes are on the crystal's structure and ground state.", "Tb is calculated as trivalent, with its 4f electrons held in the core, so their moment and levels are left out. Its PAW file is pslibrary's, regenerated with an added f projector that was set by agreement with VASP.", "The ground state's values with spin–orbit coupling are our DFT code's without it, plus the changes that VASP finds in r²SCAN, since our DFT code can't add it with our PAW files that hold 4f electrons in the core."], "structure": {"cell": {"a": 9.162}, "sites": [["Tb", "16c", 0.0718, 0.0718, 0.0718], ["Sb", "12a", 0.375, 0, 0.25]], "relaxed_in": "r²SCAN+rVV10", "starting_structure": "a measured one from the Crystallography Open Database"}, "values": {"replaces": "Sb", "heat_of_solution_from_its_element_eV": -0.48, "chemical_potential_of_the_replaced_atom_for_that_heat_from_its_element_eV": -2.51, "heat_of_solution_at_saturation_eV": 0.26, "change_of_volume_Å3_per_solute_atom": -1.7}, "ground_state": {"method": "r²SCAN+rVV10", "program": "our DFT code", "energy_above_hull_meV_per_atom": 31, "magnetic_order_without_4f_moments": "none"}, "notes_on_the_results": {"notes": ["Its heat of solution on Sb is −0.48 eV, counted from fcc Al (space group Fm-3m), so dissolving it gives off heat. By these energies the host lies above a mixture of other phases, and so can't grow in equilibrium. The conditions that those would set stand in for its growth, with a chemical potential, counted from the element at 0 K, of −2.51 eV for Sb. The heat would be 1.98 eV on Tb. At saturation the heat on Sb is 0.26 eV, with chemical potentials, counted from the elements at 0 K, of −0.75 eV for Al and −2.51 eV for Sb, in equilibrium with solid Tb₅Sb₃ from the Materials Project, solid TbSb from the Materials Project and solid TbAl₂ from the Materials Project. The higher the heat at saturation, the less dissolves. The host lies 31 meV per atom above its competing phases of other formulas, and is taken as level with them for the chemical potentials, which is a convention: setting them by the host and some of those phases could move a heat by many times that much.", "With the Al on Sb, relaxing moves the nearest atoms: 8 Tb by 0.05 Å inwards on average. The Al stays on the site, and as nearest neighbours has 8 Tb at 2.99 to 3.26 Å. By the cell's stress and the host's bulk modulus, each atom of Al would shrink the crystal by 1.7 Å³, or 6% of a mean atom's volume. This state has no moments, and no run started with one on the solute.", "On Tb the Al would change the volume by −0.5 Å³, and has 6 Sb at 2.85 to 3.69 Å and 4 Tb at 3.36 to 3.65 Å."]}, "run_times": {"this_property": ["Choice of a supercell: 3 s on 16 vCPUs (AMD EPYC).", "Our DFT code, r²SCAN+rVV10 single point, 5 runs: from 13 s (14 atoms, 500 k-points) to 3.5 min (56 atoms, 5×5×5 k-mesh) on 16 vCPUs, summing to 6.5 min.", "Our DFT code, r²SCAN+rVV10 relaxation in a fixed cell, 6 runs (56 atoms, 16 k-points): from 24 s (4 steps) to 5.3 min (6 steps) on 16 vCPUs, summing to 11 min.", "Together these used 4.6 vCPU-hours.", "Its runs, timed or not, include those on the perfect crystal, but not any shared ones behind its elements' energies and its competing phases."]}}